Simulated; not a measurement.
{"formula": "RbPuSnSe3", "space_group": "P2_1/m", "property": "orbital make-up of the electronic states", "method": {"name": "r²SCAN+rVV10, with Löwdin's projections of the states", "program": "our DFT code", "known_error": "In our tests on 61 crystals, our DFT code and VASP agreed within 0.05 eV on a centre and 1 point on a share nine times in ten, but another choice of orbitals often changes a share by 10 to 60% of itself, and typically moves a centre by 0.1 eV, or by 0.3 for an early metal's d and 0.7 for a metal's p."}, "notes": ["Our DFT code projects the states on free atoms' orbitals, made orthogonal by Löwdin's method, and our own script averages over energy, so counts and shares are approximate.", "A shell's centre is the mean energy of the middle 80% of its filled states, over all its element's atoms, and its marks are the means around their 10% and 90% points. Its count includes its share of the bonds, so a formally empty shell has one too.", "Energies are from the valence-band top, and states are counted down to −12 eV, or −17 for Rb 4p, Pu 6d, Sn 5s, Sn 5p and Se 4p. A shell may have gaps between its marks, so its centre is a mean and needn't be a level. Weight in a distant band can pull a mark far out, and the centre too.", "In reality the 5f states of Pu are much changed by spin–orbit coupling and by correlation, which are left out, so their figures are only a rough guide.", "The shares of the highest filled and the lowest empty state are means over any states that are degenerate with them. Those within 0.3 eV can differ, since a flatter band nearby can outweigh that state.", "The rest of the states lies in shells that aren't named, such as most elements' outer s, or in no orbital, as between the atoms. Most metals' empty p shells aren't projected on, so their neighbours' counts and shares take in part of that weight.", "The d shell of Pu is wide enough to take in part of the neighbours' states, so its weight in the filled states can be too high.", "These states are calculated without spin–orbit coupling, which would split Rb 4p, Se 4p and Sn 5p, and could mix or swap the make-up of the band edges.", "The remaining notes are on the crystal's structure and ground state.", "A partly filled 5f shell has several states in r²SCAN, and a calculation can end in one that is up to 0.1 eV per atom above the lowest, with another gap and another ranking of the magnetic orders.", "r²SCAN puts the filled 5f levels of plutonium too high and the empty ones too low, so the real gap may be much wider than r²SCAN's.", "The ground state's two gaps alone don't show whether spin–orbit coupling has inverted the bands.", "With spin–orbit coupling a gap in r²SCAN+rVV10 is usually too narrow, unless the bands are inverted, so it needn't be nearer the real one than the gap without.", "r²SCAN+rVV10 can choose the wrong magnetic order, or give one to a crystal that really has none."], "caution": "The crystal's structure or ground state is in some doubt; see the notes after the results.", "structure": {"cell": {"a": 8.769, "b": 4.249, "c": 11.34, "beta": 107.57}, "sites": [["Rb", "2e", 0.2243, 0.25, 0.2639], ["Pu", "2e", 0.6398, 0.25, 0.1535], ["Sn", "2e", 0.1416, 0.25, 0.5591], ["Se", "2e", 0.1135, 0.25, 0.7844], ["Se", "2e", 0.5973, 0.25, 0.8917], ["Se", "2e", 0.6489, 0.25, 0.4165]], "relaxed_in": "r²SCAN+rVV10", "starting_structure": "a calculated one from the Alexandria database"}, "values": {"filled_shells": {"Rb 4p": {"electrons_per_atom": 6.0, "centre_eV": -11.72, "lower_mark_eV": -12.0, "upper_mark_eV": -11.6}, "Pu 6d": {"electrons_per_atom": 2.0, "centre_eV": null, "lower_mark_eV": null, "upper_mark_eV": -1.9}, "Pu 5f": {"electrons_per_atom": 5.3, "centre_eV": -0.81, "lower_mark_eV": -2.1, "upper_mark_eV": -0.3}, "Sn 5s": {"electrons_per_atom": 1.6, "centre_eV": -6.59, "lower_mark_eV": -10.3, "upper_mark_eV": -1.3}, "Sn 5p": {"electrons_per_atom": 2.0, "centre_eV": null, "lower_mark_eV": null, "upper_mark_eV": -1.6}, "Se 4p": {"electrons_per_atom": 4.6, "centre_eV": -2.73, "lower_mark_eV": -4.3, "upper_mark_eV": -1.5}}, "shares_within_0.3_eV_of_the_valence_band_top_percent": {"Pu 5f": 87, "Se 4p": 10, "Pu 6d": 1, "Sn 5p": 1, "the rest": 1}, "shares_within_0.3_eV_of_the_conduction_band_bottom_percent": {"Pu 5f": 88, "Se 4p": 5, "Sn 5p": 2, "Pu 6d": 2, "Sn 5s": 1, "the rest": 2}, "shares_of_the_highest_filled_state_percent": {"Pu 5f": 51, "Se 4p": 45, "Pu 6d": 3, "the rest": 1}, "shares_of_the_lowest_empty_state_percent": {"Pu 5f": 55, "Sn 5p": 22, "Se 4p": 6, "Sn 5s": 6, "Pu 6d": 2, "the rest": 8}, "other_spins_edge_below_the_valence_band_top_eV": 0.58, "other_spins_edge_above_the_conduction_band_bottom_eV": 0.12, "top_and_bottom_have_opposite_spins": false}, "ground_state": {"method": "r²SCAN+rVV10", "program": "our DFT code", "energy_above_hull_meV_per_atom": 38, "magnetic_order": "ferromagnetic", "kind_of_order_is_decided_in_this_method": false}, "notes_on_the_results": {"notes": ["Part of Pu 6d lies far down, among the s bands, which pull its lower mark down to −12.9 eV, and can pull its centre too, which comes out at −4.67 eV, so neither is given as a value.", "Part of Sn 5p lies far down, among the s bands, which pull its lower mark down to −11.5 eV, and can pull its centre too, which comes out at −4.13 eV, so neither is given as a value.", "The highest energy at which Rb 4p holds most of the states is −11.49 eV, and the next band begins 3.30 eV above that.", "The remaining notes are on the crystal's structure and ground state.", "The ground state's moments on plutonium are the spins alone, without the orbital moments that spin–orbit coupling brings. The real moments on plutonium, and their order, may be quite different, or they may vanish.", "The magnetic order is undecided, since the lowest states are too close to rank with confidence."]}, "run_times": {"this_property": ["Our DFT code, r²SCAN+rVV10 single point with density of states (12 atoms, 84 k-points, 455-point k-mesh for the density of states, spin-polarised): 3.0 min on 16 vCPUs (Intel Xeon)."]}}